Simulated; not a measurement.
{"material": "Os(0001) on MoO₂(100) (tugarinovite structure)", "family": "metal films on metallic oxides", "design": {"metal": "Os(0001)", "substrate": "MoO2(100)"}, "interface": "Os(0001) on MoO₂(100) (tugarinovite structure)", "metal_structure": "hcp", "model": "A clean film on a clean face, at 0 K. It is strained to a common cell with at least six of its atoms to a layer, and never to a smaller one or a multiple of that, even where the two lattices match, so it usually meets the face at many different sites. The work of adhesion is the work to part them, or twice the metal's surface energy if that is less. The contact angle follows from it by the Young–Dupré equation.", "method": "r²SCAN+rVV10 with PAW at 450 eV, in the DFT code. The learned potential PET-MAD searched for the face's reconstruction and the film's placing, and DFT relaxed the lowest that it found, with the ceramic's lower half held and the film's outer layers rigid. There is no dipole correction. Each material's crystal and surface energy, and an insulator's band edges, were calculated once beforehand, and aren't among this design's timed runs.", "check_against_measurements": {"summary": "No measurement of wetting was found for these crystals, so the values are unchecked. On insulating oxides and halides, the same method's changes were 0.73 J/m² off, against 0.84 for predicting none.", "properties": {}}, "known_limit": "There is no Hubbard U, and no spin unless the metal is a magnet, so the oxide's metal ions at the cut face may be poorly described.", "work_of_adhesion_J_per_m2": 2.08, "work_to_part_J_per_m2": 2.08, "work_to_part_before_sides_relax_J_per_m2": 2.8, "work_to_part_by_PET_MAD_J_per_m2": 1.41, "given_back_as_sides_relax_J_per_m2": {"film": 0.08, "ceramic": 0.64}, "contact_angle_degrees": 115, "metal_surface_energy_J_per_m2": 3.64, "ceramic_surface_energy_mean_of_both_faces_J_per_m2": 1.7, "first_layer_above_highest_ceramic_atom_angstrom": 1.96, "first_layer_to_nearest_ceramic_atom": {"Os–O": {"least_angstrom": 2.04, "mean_angstrom": 2.59, "film_atoms": 13, "film_atoms_near_the_least": 6, "near_means_within_angstrom": 0.35}, "Os–Mo": {"least_angstrom": 2.67, "mean_angstrom": 3.04, "film_atoms": 13, "film_atoms_near_the_least": 8, "near_means_within_angstrom": 0.35}}, "in_the_top_angstrom_of_a_cell_of_the_bare_face": "2 O and 2 Mo", "area_angstrom2": 82.1, "film_principal_strains": [0.0362, -0.0562], "angle_as_laid_between_film_shortest_in_plane_bond_and_face_shortest_repeat_degrees": 9.4, "k_mesh": [4, 3, 1], "crystals": ["MoO₂ is indexed in P21/c, with a = 5.522 Å, b = 4.864 Å, c = 5.625 Å, β = 120.2°, as DFT relaxed it. It started from the Materials Project's entry mp-559140, which PET-MAD relaxed first."], "structure_relaxed_by_PET_MAD": {"cell_angstrom": [[4.864, 5.625, 0.0], [-9.727, 5.625, 0.0], [0.0, 0.0, 27.835]], "elements": ["O", "O", "O", "O", "O", "O", "Mo", "Mo", "Mo", "Mo", "Mo", "Mo", "O", "O", "O", "O", "O", "O", "O", "O", "O", "O", "O", "O", "Mo", "Mo", "Mo", "Mo", "Mo", "Mo", "O", "O", "O", "O", "O", "O", "O", "O", "O", "O", "O", "O", "Mo", "Mo", "Mo", "Mo", "Mo", "Mo", "O", "O", "O", "O", "O", "O", "O", "O", "O", "O", "O", "O", "Mo", "Mo", "Mo", "Mo", "Mo", "Mo", "O", "O", "O", "O", "O", "O", "Os", "Os", "Os", "Os", "Os", "Os", "Os", "Os", "Os", "Os", "Os", "Os", "Os", "Os", "Os", "Os", "Os", "Os", "Os", "Os", "Os", "Os", "Os", "Os", "Os", "Os", "Os", "Os", "Os", "Os", "Os", "Os", "Os", "Os", "Os", "Os", "Os", "Os", "Os", "Os", "Os", "Os", "Os", "Os", "Os", "Os", "Os", "Os", "Os", "Os", "Os", "Os"], "positions_angstrom": [[-3.515, 7.728, 5.5], [1.348, 2.103, 5.5], [-3.515, 2.103, 5.5], [-3.781, 10.54, 5.5], [1.083, 4.915, 5.5], [-3.781, 4.915, 5.5], [-2.582, 9.349, 6.249], [2.281, 3.724, 6.249], [-2.582, 3.724, 6.249], [-4.713, 6.536, 6.249], [0.151, 0.911, 6.249], [0.151, 6.536, 6.249], [-1.074, 8.073, 6.699], [-5.938, 8.073, 6.699], [-1.074, 2.448, 6.699], [-6.222, 5.261, 6.699], [3.506, 5.261, 6.699], [-1.358, 5.261, 6.699], [-3.494, 8.911, 7.858], [1.37, 3.286, 7.858], [-3.494, 3.286, 7.858], [-3.802, 6.098, 7.859], [-8.666, 6.098, 7.859], [1.062, 6.098, 7.859], [-7.222, 4.856, 8.401], [2.506, 4.856, 8.401], [-2.358, 4.856, 8.401], [-0.074, 7.669, 8.402], [-4.938, 7.669, 8.402], [-0.074, 2.043, 8.402], [-5.816, 3.716, 9.159], [-5.816, 9.342, 9.159], [-0.953, 3.716, 9.159], [-1.479, 6.529, 9.159], [-6.343, 6.529, 9.159], [-1.479, 0.904, 9.159], [-8.279, 4.84, 10.204], [1.502, 4.903, 10.215], [-3.36, 4.885, 10.219], [-3.937, 7.666, 10.214], [0.923, 2.089, 10.204], [0.969, 7.708, 10.202], [-2.446, 6.603, 11.021], [-7.383, 6.521, 10.98], [2.442, 6.609, 11.004], [-4.879, 9.343, 11.008], [0.062, 3.833, 11.018], [-4.833, 3.779, 11.001], [-5.914, 5.346, 11.507], [3.807, 5.306, 11.552], [-0.986, 5.419, 11.505], [-1.397, 8.183, 11.505], [-6.336, 8.127, 11.54], [-1.338, 2.57, 11.589], [-3.395, 6.118, 12.658], [-8.414, 6.063, 12.601], [1.442, 6.191, 12.605], [-3.881, 8.867, 12.595], [0.992, 3.368, 12.694], [-3.839, 3.327, 12.635], [-2.425, 7.833, 13.312], [-7.363, 7.688, 13.204], [-2.404, 2.218, 13.228], [-4.852, 4.989, 13.256], [-4.935, 10.511, 13.308], [0.018, 5.086, 13.31], [-0.746, 6.877, 13.786], [-5.85, 6.574, 13.809], [-1.129, 0.764, 13.884], [-6.421, 3.894, 13.783], [-6.376, 9.203, 13.881], [-1.48, 3.976, 13.812], [-0.761, 12.143, 15.849], [-1.801, 9.553, 15.808], [1.844, 12.539, 15.849], [-2.136, 14.413, 15.809], [-3.364, 11.668, 15.838], [0.46, 14.764, 15.846], [-4.79, 13.856, 15.908], [-5.98, 11.367, 15.859], [-6.366, 15.929, 15.816], [-7.51, 13.445, 15.939], [-3.733, 16.437, 15.857], [-8.932, 15.617, 15.852], [-10.117, 12.893, 15.803], [-0.799, 13.716, 17.957], [-1.94, 11.096, 17.958], [1.833, 14.148, 17.963], [-2.295, 15.88, 18.0], [-3.404, 13.284, 17.979], [-4.555, 10.669, 17.973], [-4.918, 15.449, 17.961], [-6.035, 12.844, 18.012], [-6.436, 17.577, 17.953], [-7.53, 15.03, 18.034], [-8.689, 12.389, 17.991], [0.663, 11.526, 17.987], [-10.155, 14.558, 17.942], [-0.703, 12.123, 20.179], [-1.825, 9.527, 20.179], [1.916, 12.556, 20.179], [-2.199, 14.287, 20.179], [-3.322, 11.691, 20.179], [0.42, 14.72, 20.179], [-4.818, 13.854, 20.179], [-5.941, 11.258, 20.179], [-6.315, 16.018, 20.179], [-7.437, 13.422, 20.179], [-3.696, 16.45, 20.179], [-8.934, 15.585, 20.179], [-10.056, 12.989, 20.179], [-0.828, 13.71, 22.335], [-1.95, 11.114, 22.335], [1.791, 14.143, 22.335], [-2.324, 15.874, 22.335], [-3.446, 13.277, 22.335], [-4.569, 10.681, 22.335], [-4.943, 15.441, 22.335], [-6.065, 12.845, 22.335], [-6.44, 17.604, 22.335], [-7.562, 15.008, 22.335], [-8.684, 12.412, 22.335], [0.669, 11.546, 22.335], [-10.181, 14.575, 22.335]]}, "structure_relaxed_by_DFT": {"cell_angstrom": [[4.864, 5.625, 0.0], [-9.727, 5.625, 0.0], [0.0, 0.0, 27.835]], "elements": ["O", "O", "O", "O", "O", "O", "Mo", "Mo", "Mo", "Mo", "Mo", "Mo", "O", "O", "O", "O", "O", "O", "O", "O", "O", "O", "O", "O", "Mo", "Mo", "Mo", "Mo", "Mo", "Mo", "O", "O", "O", "O", "O", "O", "O", "O", "O", "O", "O", "O", "Mo", "Mo", "Mo", "Mo", "Mo", "Mo", "O", "O", "O", "O", "O", "O", "O", "O", "O", "O", "O", "O", "Mo", "Mo", "Mo", "Mo", "Mo", "Mo", "O", "O", "O", "O", "O", "O", "Os", "Os", "Os", "Os", "Os", "Os", "Os", "Os", "Os", "Os", "Os", "Os", "Os", "Os", "Os", "Os", "Os", "Os", "Os", "Os", "Os", "Os", "Os", "Os", "Os", "Os", "Os", "Os", "Os", "Os", "Os", "Os", "Os", "Os", "Os", "Os", "Os", "Os", "Os", "Os", "Os", "Os", "Os", "Os", "Os", "Os", "Os", "Os", "Os", "Os", "Os", "Os"], "positions_angstrom": [[-3.515, 7.728, 5.5], [1.348, 2.103, 5.5], [-3.515, 2.103, 5.5], [-3.781, 10.54, 5.5], [1.083, 4.915, 5.5], [-3.781, 4.915, 5.5], [-2.582, 9.349, 6.249], [2.281, 3.724, 6.249], [-2.582, 3.724, 6.249], [-4.713, 6.536, 6.249], [0.151, 0.911, 6.249], [0.151, 6.536, 6.249], [-1.074, 8.073, 6.699], [-5.938, 8.073, 6.699], [-1.074, 2.448, 6.699], [-6.222, 5.261, 6.699], [3.506, 5.261, 6.699], [-1.358, 5.261, 6.699], [-3.494, 8.911, 7.858], [1.37, 3.286, 7.858], [-3.494, 3.286, 7.858], [-3.802, 6.098, 7.859], [-8.666, 6.098, 7.859], [1.062, 6.098, 7.859], [-7.222, 4.856, 8.401], [2.506, 4.856, 8.401], [-2.358, 4.856, 8.401], [-0.074, 7.669, 8.402], [-4.938, 7.669, 8.402], [-0.074, 2.043, 8.402], [-5.816, 3.716, 9.159], [-5.816, 9.342, 9.159], [-0.953, 3.716, 9.159], [-1.479, 6.529, 9.159], [-6.343, 6.529, 9.159], [-1.479, 0.904, 9.159], [-8.266, 4.842, 10.201], [1.502, 4.886, 10.206], [-3.354, 4.867, 10.211], [-3.934, 7.664, 10.209], [0.922, 2.077, 10.204], [0.963, 7.687, 10.2], [-2.458, 6.572, 11.001], [-7.374, 6.531, 10.971], [2.433, 6.596, 10.988], [-4.863, 9.342, 10.996], [0.056, 3.801, 11.005], [-4.838, 3.758, 10.982], [-5.909, 5.348, 11.487], [3.798, 5.312, 11.516], [-0.98, 5.401, 11.5], [-1.403, 8.173, 11.48], [-6.307, 8.13, 11.515], [-1.356, 2.55, 11.562], [-3.436, 6.108, 12.653], [-8.424, 6.089, 12.589], [1.428, 6.194, 12.606], [-3.861, 8.888, 12.623], [1.013, 3.363, 12.676], [-3.812, 3.33, 12.612], [-2.414, 7.744, 13.214], [-7.329, 7.667, 13.158], [-2.418, 2.196, 13.234], [-4.905, 4.912, 13.195], [-4.933, 10.496, 13.22], [0.008, 5.038, 13.262], [-0.751, 6.858, 13.78], [-5.851, 6.544, 13.807], [-1.125, 0.754, 13.872], [-6.438, 3.847, 13.776], [-6.363, 9.209, 13.857], [-1.477, 3.967, 13.819], [-0.724, 12.145, 15.827], [-1.769, 9.545, 15.804], [1.885, 12.57, 15.856], [-2.113, 14.436, 15.772], [-3.352, 11.642, 15.831], [0.481, 14.78, 15.844], [-4.76, 13.877, 15.879], [-5.952, 11.374, 15.845], [-6.337, 15.952, 15.806], [-7.48, 13.462, 15.895], [-3.725, 16.437, 15.85], [-8.916, 15.643, 15.843], [-10.086, 12.897, 15.792], [-0.782, 13.733, 17.938], [-1.918, 11.121, 17.943], [1.844, 14.16, 17.932], [-2.289, 15.888, 17.971], [-3.388, 13.293, 17.936], [-4.531, 10.687, 17.947], [-4.899, 15.459, 17.94], [-6.022, 12.862, 17.978], [-6.412, 17.606, 17.955], [-7.526, 15.028, 17.991], [-8.648, 12.417, 17.963], [0.699, 11.551, 17.963], [-10.128, 14.588, 17.946], [-0.69, 12.144, 20.112], [-1.813, 9.548, 20.112], [1.929, 12.577, 20.112], [-2.187, 14.308, 20.112], [-3.309, 11.712, 20.112], [0.432, 14.74, 20.112], [-4.806, 13.875, 20.112], [-5.928, 11.279, 20.112], [-6.302, 16.039, 20.112], [-7.425, 13.442, 20.112], [-3.683, 16.471, 20.112], [-8.921, 15.606, 20.112], [-10.044, 13.01, 20.112], [-0.815, 13.731, 22.268], [-1.937, 11.135, 22.268], [1.804, 14.164, 22.268], [-2.312, 15.894, 22.268], [-3.434, 13.298, 22.268], [-4.556, 10.702, 22.268], [-4.93, 15.462, 22.268], [-6.053, 12.866, 22.268], [-6.427, 17.625, 22.268], [-7.549, 15.029, 22.268], [-8.672, 12.433, 22.268], [0.682, 11.567, 22.268], [-10.168, 14.596, 22.268]]}, "run_times": ["search of a film's placings with PET-MAD (124 atoms): 143 s on 16 vCPUs (AMD EPYC).", "r²SCAN+rVV10 relaxation of a slab, 5 runs (52 to 124 atoms): 42 to 1,208 s each on 16 vCPUs (AMD EPYC, Intel Xeon)."]}